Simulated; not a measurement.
{"series": "Ions by the loss of Me from InMe₃₋ₙIₙ, in the gas", "what_changes": "the number of Me ligands that I replaces, n", "about": "These values are gathered from the members' own records, and the series may have further members that aren't given here. A pair of members is compared in the methods that have both. The methods disagree on it if two put it in opposite orders, each by more than any stated margin, and it's otherwise too close to tell if one is within that margin. Signs are counted likewise. A percentage is null where the mean size is within the margin. Agreement between methods doesn't show that they're right.", "quantities": [{"quantity": "the threshold at 0 K of dissociative attachment, with the electron on what is lost, in eV", "methods_and_checks": ["A threshold is the least energy that an electron has to bring for the parts at rest, with no barrier or resonance calculated, and a negative one means that the step gives out energy. Single points in PySCF, in a triple-zeta basis with diffuse functions (quadruple zeta for CCSD(T)), on ωB97X-D3(BJ) structures, with a shared spin–orbit shift and, unless the value is vertical, zero-point energy. A member may never have been made. Each ion has the lowest form that any start reached. Other isomers weren't searched for, and may lie lower. Thresholds of attachment aren't checked against measurements."], "members": [{"member": "e⁻ + InMe3 → InMe2 + CH3⁻", "ωB97M-V": 2.68, "PBE0-D3(BJ)": 2.67, "r²SCAN-D4": 2.55, "B2GP-PLYP-D3(BJ)": 2.67, "CCSD(T)": 2.66}, {"member": "e⁻ + InMe2I → InMeI + CH3⁻", "ωB97M-V": 2.61, "PBE0-D3(BJ)": 2.59, "r²SCAN-D4": 2.46, "B2GP-PLYP-D3(BJ)": 2.59, "CCSD(T)": 2.57}, {"member": "e⁻ + InMeI2 → InI2 + CH3⁻", "ωB97M-V": 2.49, "PBE0-D3(BJ)": 2.48, "r²SCAN-D4": 2.36, "B2GP-PLYP-D3(BJ)": 2.46, "CCSD(T)": 2.47}], "agreement": {"margin": 0.05, "all methods": {"on_each_member's_sign": {"agree": 3, "disagree": 0}, "on_each_pair's_order": {"agree": 3, "disagree": 0}}, "PBE0-D3(BJ) against ωB97M-V": {"on_each_member's_sign": {"agree": 3, "disagree": 0}, "on_each_pair's_order": {"agree": 3, "disagree": 0}, "mean_difference": -0.0133, "mean_absolute_difference_as_percent_of_the_mean_size": 0.5, "mean_absolute_difference_in_changes_between_members_as_percent_of_their_mean_size": 5.3}, "r²SCAN-D4 against ωB97M-V": {"on_each_member's_sign": {"agree": 3, "disagree": 0}, "on_each_pair's_order": {"agree": 3, "disagree": 0}, "mean_difference": -0.137, "mean_absolute_difference_as_percent_of_the_mean_size": 5.3, "mean_absolute_difference_in_changes_between_members_as_percent_of_their_mean_size": 10.5}, "B2GP-PLYP-D3(BJ) against ωB97M-V": {"on_each_member's_sign": {"agree": 3, "disagree": 0}, "on_each_pair's_order": {"agree": 3, "disagree": 0}, "mean_difference": -0.02, "mean_absolute_difference_as_percent_of_the_mean_size": 0.8, "mean_absolute_difference_in_changes_between_members_as_percent_of_their_mean_size": 10.5}, "CCSD(T) against ωB97M-V": {"on_each_member's_sign": {"agree": 3, "disagree": 0}, "on_each_pair's_order": {"agree": 3, "disagree": 0}, "mean_difference": -0.0267, "mean_absolute_difference_as_percent_of_the_mean_size": 1.0, "mean_absolute_difference_in_changes_between_members_as_percent_of_their_mean_size": 10.5}}}, {"quantity": "the threshold at 0 K of dissociative ionisation, in eV", "methods_and_checks": ["A threshold is the least energy that an electron has to bring for the parts at rest, with no barrier or resonance calculated, and a negative one means that the step gives out energy. Single points in PySCF, in a triple-zeta basis with diffuse functions (quadruple zeta for CCSD(T)), on ωB97X-D3(BJ) structures, with a shared spin–orbit shift and, unless the value is vertical, zero-point energy. A member may never have been made. Each ion has the lowest form that any start reached. Other isomers weren't searched for, and may lie lower. The check that follows covers only the members that are marked as within it. On 16 measured thresholds of dissociative ionisation (of halomethanes, three hydrides and three carbonyls), ωB97M-V is off by a mean of 0.25 eV (2.1%), which passes the limit of 3% that was set beforehand, as do its trends."], "members": [{"member": "e⁻ + InMe3 → InMe2⁺ + CH3 + 2 e⁻", "ωB97M-V": 8.55, "PBE0-D3(BJ)": 8.41, "r²SCAN-D4": 8.31, "B2GP-PLYP-D3(BJ)": 8.41, "CCSD(T)": 8.57}, {"member": "e⁻ + InMe2I → InMeI⁺ + CH3 + 2 e⁻", "ωB97M-V": 9.32, "PBE0-D3(BJ)": 9.18, "r²SCAN-D4": 9.09, "B2GP-PLYP-D3(BJ)": 9.15, "CCSD(T)": 9.3}, {"member": "e⁻ + InMeI2 → InI2⁺ + CH3 + 2 e⁻", "ωB97M-V": 9.94, "PBE0-D3(BJ)": 9.81, "r²SCAN-D4": 9.73, "B2GP-PLYP-D3(BJ)": 9.75, "CCSD(T)": 9.89}], "agreement": {"margin": 0.05, "all methods": {"on_each_member's_sign": {"agree": 3, "disagree": 0}, "on_each_pair's_order": {"agree": 3, "disagree": 0}}, "PBE0-D3(BJ) against ωB97M-V": {"on_each_member's_sign": {"agree": 3, "disagree": 0}, "on_each_pair's_order": {"agree": 3, "disagree": 0}, "mean_difference": -0.137, "mean_absolute_difference_as_percent_of_the_mean_size": 1.5, "mean_absolute_difference_in_changes_between_members_as_percent_of_their_mean_size": 0.7}, "r²SCAN-D4 against ωB97M-V": {"on_each_member's_sign": {"agree": 3, "disagree": 0}, "on_each_pair's_order": {"agree": 3, "disagree": 0}, "mean_difference": -0.227, "mean_absolute_difference_as_percent_of_the_mean_size": 2.4, "mean_absolute_difference_in_changes_between_members_as_percent_of_their_mean_size": 2.2}, "B2GP-PLYP-D3(BJ) against ωB97M-V": {"on_each_member's_sign": {"agree": 3, "disagree": 0}, "on_each_pair's_order": {"agree": 3, "disagree": 0}, "mean_difference": -0.167, "mean_absolute_difference_as_percent_of_the_mean_size": 1.8, "mean_absolute_difference_in_changes_between_members_as_percent_of_their_mean_size": 3.6}, "CCSD(T) against ωB97M-V": {"on_each_member's_sign": {"agree": 3, "disagree": 0}, "on_each_pair's_order": {"agree": 3, "disagree": 0}, "mean_difference": -0.0167, "mean_absolute_difference_as_percent_of_the_mean_size": 0.3, "mean_absolute_difference_in_changes_between_members_as_percent_of_their_mean_size": 5.0}}}, {"quantity": "the threshold at 0 K of dissociative attachment, with the electron on what remains, in eV", "methods_and_checks": ["A threshold is the least energy that an electron has to bring for the parts at rest, with no barrier or resonance calculated, and a negative one means that the step gives out energy. Single points in PySCF, in a triple-zeta basis with diffuse functions (quadruple zeta for CCSD(T)), on ωB97X-D3(BJ) structures, with a shared spin–orbit shift and, unless the value is vertical, zero-point energy. A member may never have been made. Each ion has the lowest form that any start reached. Other isomers weren't searched for, and may lie lower. Thresholds of attachment aren't checked against measurements."], "members": [{"member": "e⁻ + InMe3 → InMe2⁻ + CH3", "ωB97M-V": 1.5, "PBE0-D3(BJ)": 1.44, "r²SCAN-D4": 1.25, "B2GP-PLYP-D3(BJ)": 1.39, "CCSD(T)": 1.39}, {"member": "e⁻ + InMe2I → InMeI⁻ + CH3", "ωB97M-V": 0.41, "PBE0-D3(BJ)": 0.38, "r²SCAN-D4": 0.22, "B2GP-PLYP-D3(BJ)": 0.32, "CCSD(T)": 0.33}, {"member": "e⁻ + InMeI2 → InI2⁻ + CH3", "ωB97M-V": -0.74, "PBE0-D3(BJ)": -0.79, "r²SCAN-D4": -0.93, "B2GP-PLYP-D3(BJ)": -0.85, "CCSD(T)": -0.8}], "agreement": {"margin": 0.05, "all methods": {"on_each_member's_sign": {"agree": 3, "disagree": 0}, "on_each_pair's_order": {"agree": 3, "disagree": 0}}, "PBE0-D3(BJ) against ωB97M-V": {"on_each_member's_sign": {"agree": 3, "disagree": 0}, "on_each_pair's_order": {"agree": 3, "disagree": 0}, "mean_difference": -0.0467, "mean_absolute_difference_as_percent_of_the_mean_size": 5.3, "mean_absolute_difference_in_changes_between_members_as_percent_of_their_mean_size": 1.3}, "r²SCAN-D4 against ωB97M-V": {"on_each_member's_sign": {"agree": 3, "disagree": 0}, "on_each_pair's_order": {"agree": 3, "disagree": 0}, "mean_difference": -0.21, "mean_absolute_difference_as_percent_of_the_mean_size": 23.8, "mean_absolute_difference_in_changes_between_members_as_percent_of_their_mean_size": 2.7}, "B2GP-PLYP-D3(BJ) against ωB97M-V": {"on_each_member's_sign": {"agree": 3, "disagree": 0}, "on_each_pair's_order": {"agree": 3, "disagree": 0}, "mean_difference": -0.103, "mean_absolute_difference_as_percent_of_the_mean_size": 11.7, "mean_absolute_difference_in_changes_between_members_as_percent_of_their_mean_size": 0.9}, "CCSD(T) against ωB97M-V": {"on_each_member's_sign": {"agree": 3, "disagree": 0}, "on_each_pair's_order": {"agree": 3, "disagree": 0}, "mean_difference": -0.0833, "mean_absolute_difference_as_percent_of_the_mean_size": 9.4, "mean_absolute_difference_in_changes_between_members_as_percent_of_their_mean_size": 2.2}}}]}